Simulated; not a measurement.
{"formula": "Cd4TeSe3", "space_group": "R3m", "property": "quasiparticle band gap", "method": {"name": "G₀W₀ from r²SCAN, without phonons or spin–orbit coupling, but for the values that name the coupling", "program": "dft", "known_error": "In our tests on 16 semiconductors with heavy atoms, none an oxide, G₀W₀ from r²SCAN missed the measured band gap by 0.2 eV on average without spin–orbit coupling, and by 0.13 with it."}, "notes": ["For the gap with spin–orbit coupling, each band edge is moved as the coupling moves it in r²SCAN.", "The DFT code gives the quasiparticle levels, and our own scripts extrapolate them in plane waves and k-points and interpolate them onto a denser mesh of k-points.", "The remaining notes are on the crystal's structure and ground state.", "The ground state's two gaps alone don't show whether spin–orbit coupling has inverted the bands."], "values": {"band_gap_eV": 1.16, "gap_type": "direct", "valence_top_at": "Γ", "conduction_bottom_at": "Γ", "least_direct_gap_eV": 1.16, "numerical_error_eV": 0.07, "quasiparticle_weight_at_valence_top": 0.76, "quasiparticle_weight_at_conduction_bottom": 0.79, "gap_between_the_same_states_in_r²SCAN_eV": 0.53, "gap_between_the_same_states_with_bare_exchange_eV": 5.6, "band_gap_with_spin_orbit_eV": 0.9, "least_direct_gap_with_spin_orbit_eV": 0.9}, "structure": {"cell": {"a": 4.388, "c": 42.991}, "sites": [["Cd", "3a", 0, 0, 0], ["Cd", "3a", 0, 0, 0.2419], ["Cd", "3a", 0, 0, 0.4943], ["Cd", "3a", 0, 0, 0.747], ["Te", "3a", 0, 0, 0.3074], ["Se", "3a", 0, 0, 0.0612], ["Se", "3a", 0, 0, 0.5559], ["Se", "3a", 0, 0, 0.8085]], "relaxed_in": "r²SCAN+rVV10", "starting_structure": "a calculated one from the Alexandria database"}, "ground_state": {"method": "r²SCAN+rVV10", "program": "dft", "energy_above_hull_meV_per_atom": 14, "band_gap_eV": 0.48, "band_gap_with_spin_orbit_eV": 0.22, "magnetic_order": "none"}, "notes_on_the_results": {"notes": ["G₀W₀ starts from r²SCAN without rVV10, whose gap on this structure is 0.53 eV.", "On 128 k-points, with the screening and the empty bands cut off at 100 eV, G₀W₀'s gap is an unconverged 1.04 eV. Extrapolating the mesh, from 64 and 128 points, changes that by +0.06 eV. Extrapolating the basis, by runs with harder PAW files and cutoffs of up to 260 eV on a coarser mesh, and by a remainder that is fitted to higher cutoffs in small cells, changes it by +0.05 eV. The numerical error is about ±0.07 eV, mostly from the k-mesh.", "With the coupling, r²SCAN's least direct gap is 0.27 eV. Its bands are taken not to be inverted, since the states on the gap's two sides don't exchange their weights on the elements.", "The remaining notes are on the crystal's structure and ground state.", "Another structure of this formula, one from the Materials Project in space group Pmm2, lies 6 meV per atom below the crystal."]}, "run_times": {"this_property": ["G₀W₀@r²SCAN quasiparticle energies with their ground state, 4 runs (8 atoms): from 11 s (4 k-points, 615 bands, 100 eV screening cutoff) to 49 s (25 k-points, 615 bands, 100 eV screening cutoff) on 4 vCPUs (AMD EPYC), summing to 1.8 min.", "G₀W₀@r²SCAN quasiparticle energies with their ground state, 2 runs (8 atoms): 31 s (64 k-points, 615 bands, 100 eV screening cutoff) and 49 s (4 k-points, 2,347 bands, 260 eV screening cutoff) on 16 vCPUs (AMD EPYC).", "G₀W₀@r²SCAN quasiparticle energies with their ground state (8 atoms, 128 k-points, 615 bands, 100 eV screening cutoff): 2.4 min on 60 vCPUs (Intel Xeon).", "r²SCAN+rVV10 single point with band energies, 2 runs (8 atoms, 98 k-points): 11 s (bands at 10 k-points) and 11 s (bands at 8 k-points) on 4 vCPUs (AMD EPYC).", "r²SCAN single point, 2 runs (8 atoms): 10 s (49 k-points) and 12 s (196 k-points) on 4 vCPUs (AMD EPYC).", "r²SCAN single point with band energies, 3 runs (8 atoms): from 10 s (100 k-points, bands at 7 k-points) to 22 s (98 k-points, bands at 59 k-points) on 4 vCPUs (AMD EPYC), summing to 44 s.", "r²SCAN+SOC single point with band energies, 2 runs (8 atoms, 100 k-points): 14 s (bands at 7 k-points) and 21 s (with a search for the band edges over many further k-points) on 16 vCPUs (AMD EPYC).", "Together these used 3.1 vCPU-hours."]}}